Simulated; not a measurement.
{"material": "amorphous B₀.₉Al₀.₁O₁.₅ on monolayer MoS₂", "family": "amorphous insulators on monolayer channels", "design": {"channel": "MoS2", "host": "B", "guest": "Al", "share": 0.1, "nitrogen": 0}, "what": "one periodic stack of amorphous B₀.₉Al₀.₁O₁.₅ and monolayer MoS₂, with two interfaces", "formula": "Al6Mo12B52H8O91S24", "method": "A stack is periodic, with one perfect trigonal prismatic sheet of 12 formula units between the two faces of a film of the insulator. The film was melted and quenched alone by the learned potential PET-MAD, with every mass set to 25 u, and four hydrogens on each face, which extra anions balance (two H₂O in an oxide). Restraints kept it within 21 Å, the anions apart, and each hydrogen on an anion near its face. That potential, with D3's dispersion, laid the sheet on the film and set the stack's height. Then r²SCAN+rVV10 relaxed its atoms for up to about eight steps at Γ, and r²SCAN at one other k-point lined up the sheet and the film's middle by the potentials at their atoms. The insulator's edges are medians over 6 cells of the glass alone, which PET-MAD quenched and r²SCAN relaxed. They are from PBE0 with 1/ε∞ of exact exchange, in one snapshot of PET-MAD's zero-point and 300 K vibrations. The sheet is cut from the 2H crystal, as r²SCAN+rVV10 relaxes that. Its edges are the free sheet's in HSE06, each moved as spin–orbit coupling moves r²SCAN's. The code is our DFT code, but for the crystal, the spin–orbit shifts and the glass's ε∞, which are VASP's.", "check_against_measurements": {"summary": "This method failed its check, against 20 barriers for holes by photoemission on MoS₂ and WS₂ of one or more layers. A change of insulator was 1.31 eV off (root mean square), where 0.5 was allowed and predicting no change gives 1.28. The values were 1.0 eV off, and the worst, one each of TiO₂ and ZnO, 2.5 eV. Three changes of channel on silica were 0.95 eV off, against 0.57. Six conduction edges by internal photoemission were from 0.4 eV too low to 1.4 eV too high. These figures are from before hydrogen was tethered to the anions in the melt. The channel's gap, which the barrier for electrons subtracts, is unchecked, as are the density, the permittivity and the bonds.", "properties": {}}, "caveats": ["The barriers rest on the dipoles of the film's faces, which the potential and the assumed amount of hydrogen set, and the standard errors leave that out. The potential feels no long-range field, and nothing keeps a film unpolarised. So a stack's barriers are for the film's middle, between faces whose own can differ by 2 eV. An insulator that is grown on a sheet may meet it quite differently, and its screening of the sheet's gap isn't included.", "A stack has a gap if r²SCAN gives it over 0.3 eV at its one k-point. The others are averaged in, and the mean is unsound if they are the majority.", "By our own rule, a cell is partly crystallised if its cations' strongest Bragg peak is over half a perfect crystal's. Glassy ones have 0.15 to 0.4 of it, and some lie between.", "The hybrid's gaps of these glasses can miss those of real films by about 2 eV either way. Silica's is 9.9 eV against a measured 8.9 (Afanas'ev and Stesmans, 2000).", "The quick quench leaves defects in some films, such as molecules of water, or silicon with under four anions."], "this_stack": {"electron_barrier_ev": 3.358, "hole_barrier_ev": 4.585, "r2scan_gap_at_one_k_point_ev": 2.127}, "mean_of_all_stacks": {"electron_barrier_ev": 3.479, "hole_barrier_ev": 4.465, "percent_with_a_gap": 100.0}, "partly_crystallised": false, "strongest_bragg_peak_of_the_cations": 0.192, "closest_pair_across_without_hydrogen": {"atoms": "S–O", "angstrom": 3.11}, "hydrogens_on_no_anion": 0, "oxygens_with_two_or_more_hydrogens": 0, "quench_ps": 14.7, "structure_from_learned_potential": {"lattice_angstrom": [[11.0, 0.0, 0.0], [-5.5, 9.526, 0.0], [0.0, 0.0, 28.173]], "sites_fractional": [["Mo", 0.1701, 0.6857, 0.0567], ["S", 0.8353, 0.3516, 0.0023], ["S", 0.8356, 0.3503, 0.1125], ["Mo", 0.3371, 0.0181, 0.0565], ["S", 0.0023, 0.6838, 0.0023], ["S", 0.0035, 0.6852, 0.1123], ["Mo", 0.1701, 0.1848, 0.0566], ["S", 0.837, 0.8513, 0.0015], ["S", 0.8359, 0.8515, 0.1119], ["Mo", 0.337, 0.5184, 0.0558], ["S", 0.0032, 0.1854, 0.0022], ["S", 0.003, 0.1842, 0.112], ["Mo", 0.5033, 0.8513, 0.0565], ["S", 0.1684, 0.518, 0.0013], ["S", 0.1707, 0.5192, 0.111], ["Mo", 0.5033, 0.351, 0.0565], ["S", 0.1697, 0.0178, 0.0016], ["S", 0.1705, 0.0188, 0.1115], ["Mo", 0.6695, 0.6842, 0.0565], ["S", 0.3367, 0.3508, 0.001], ["S", 0.3372, 0.3527, 0.111], ["Mo", 0.8359, 0.0177, 0.0567], ["S", 0.5038, 0.6855, 0.001], ["S", 0.5028, 0.6844, 0.1113], ["Mo", 0.6691, 0.1841, 0.057], ["S", 0.3369, 0.8512, 0.0013], ["S", 0.3374, 0.852, 0.1119], ["Mo", 0.8355, 0.5174, 0.0575], ["S", 0.5037, 0.1846, 0.0015], ["S", 0.5028, 0.1851, 0.1119], ["Mo", 0.003, 0.8511, 0.0569], ["S", 0.6701, 0.5174, 0.0016], ["S", 0.6683, 0.5175, 0.1122], ["Mo", 0.002, 0.3508, 0.057], ["S", 0.6697, 0.0184, 0.0016], ["S", 0.6691, 0.0174, 0.1119], ["O", 0.8926, 0.6019, 0.898], ["O", 0.003, 0.4113, 0.3439], ["B", 0.7126, 0.9325, 0.7233], ["Al", 0.2586, 0.9019, 0.2952], ["O", 0.7341, 0.9584, 0.6759], ["O", 0.6662, 0.6691, 0.2218], ["B", 0.202, 0.3973, 0.4539], ["B", 0.8703, 0.3975, 0.6889], ["B", 0.2405, 0.8497, 0.8699], ["B", 0.4057, 0.6047, 0.646], ["B", 0.1059, 0.0882, 0.6593], ["O", 0.2003, 0.7429, 0.5495], ["O", 0.9095, 0.7985, 0.2209], ["B", 0.2323, 0.8746, 0.6375], ["O", 0.4933, 0.7346, 0.2271], ["O", 0.7468, 0.8526, 0.7498], ["O", 0.7165, 0.8518, 0.8736], ["O", 0.3521, 0.8326, 0.2489], ["O", 0.4894, 0.1134, 0.7187], ["O", 0.4522, 0.8947, 0.5431], ["O", 0.2371, 0.5304, 0.798], ["B", 0.7351, 0.5589, 0.484], ["O", 0.9395, 0.3009, 0.9057], ["B", 0.8938, 0.4674, 0.4606], ["O", 0.9712, 0.0246, 0.6756], ["O", 0.7577, 0.3838, 0.3001], ["O", 0.1506, 0.3335, 0.4116], ["B", 0.187, 0.9991, 0.3843], ["B", 0.4592, 0.4191, 0.283], ["B", 0.6895, 0.2994, 0.3392], ["O", 0.3455, 0.0734, 0.2619], ["O", 0.7552, 0.0876, 0.8764], ["B", 0.8485, 0.9774, 0.6507], ["O", 0.469, 0.0179, 0.4341], ["O", 0.6263, 0.8468, 0.5656], ["O", 0.4499, 0.1553, 0.639], ["O", 0.8362, 0.9149, 0.5216], ["B", 0.3944, 0.0843, 0.44], ["O", 0.7733, 0.3177, 0.3779], ["O", 0.3347, 0.1644, 0.5669], ["O", 0.731, 0.3653, 0.8707], ["O", 0.8687, 0.3727, 0.4959], ["Al", 0.2557, 0.6987, 0.7991], ["O", 0.12, 0.7492, 0.6282], ["O", 0.063, 0.305, 0.2815], ["O", 0.4126, 0.811, 0.7673], ["O", 0.5208, 0.6672, 0.6717], ["B", 0.5653, 0.297, 0.4869], ["O", 0.9892, 0.0904, 0.4292], ["O", 0.9411, 0.4406, 0.645], ["B", 0.9054, 0.4418, 0.6001], ["B", 0.4124, 0.072, 0.6807], ["O", 0.6869, 0.2498, 0.792], ["B", 0.4522, 0.7939, 0.2609], ["B", 0.7684, 0.9038, 0.5637], ["O", 0.0455, 0.9426, 0.3846], ["O", 0.2118, 0.1918, 0.6827], ["B", 0.6865, 0.9517, 0.8592], ["O", 0.1527, 0.226, 0.5697], ["B", 0.1737, 0.3325, 0.5403], ["O", 0.316, 0.2312, 0.2141], ["O", 0.5653, 0.3937, 0.2676], ["O", 0.319, 0.8363, 0.3397], ["O", 0.1943, 0.4565, 0.5607], ["B", 0.2061, 0.1449, 0.5827], ["B", 0.5747, 0.5849, 0.6925], ["O", 0.7975, 0.3286, 0.5771], ["O", 0.7131, 0.656, 0.7035], ["O", 0.2865, 0.9412, 0.6779], ["O", 0.3045, 0.9814, 0.8474], ["Al", 0.9458, 0.6256, 0.7618], ["O", 0.4507, 0.2132, 0.4604], ["B", 0.542, 0.6443, 0.2398], ["O", 0.1038, 0.5219, 0.2439], ["B", 0.5119, 0.8091, 0.5384], ["B", 0.044, 0.2031, 0.3991], ["B", 0.9718, 0.9606, 0.4208], ["O", 0.2997, 0.1716, 0.8094], ["O", 0.8831, 0.8462, 0.4466], ["B", 0.0854, 0.1349, 0.8689], ["B", 0.2718, 0.5124, 0.5995], ["B", 0.7864, 0.7523, 0.7386], ["O", 0.3325, 0.4581, 0.631], ["O", 0.1663, 0.3143, 0.4935], ["O", 0.7909, 0.2576, 0.6969], ["O", 0.8028, 0.5648, 0.2479], ["O", 0.4543, 0.6928, 0.5103], ["B", 0.9168, 0.4013, 0.3809], ["B", 0.8886, 0.1662, 0.8923], ["O", 0.2776, 0.3466, 0.7683], ["O", 0.1156, 0.7053, 0.777], ["O", 0.8483, 0.9586, 0.603], ["Al", 0.3998, 0.1865, 0.3151], ["B", 0.7411, 0.354, 0.821], ["O", 0.2718, 0.7525, 0.859], ["O", 0.1718, 0.3725, 0.2083], ["B", 0.0208, 0.3049, 0.3267], ["O", 0.1365, 0.0429, 0.6164], ["O", 0.9809, 0.5634, 0.5732], ["Al", 0.3096, 0.3643, 0.6986], ["B", 0.2368, 0.2509, 0.804], ["O", 0.5794, 0.9167, 0.8289], ["O", 0.2875, 0.5382, 0.454], ["B", 0.246, 0.4622, 0.7616], ["B", 0.2611, 0.0989, 0.2308], ["B", 0.2548, 0.0701, 0.8439], ["B", 0.3246, 0.858, 0.5584], ["O", 0.6093, 0.4374, 0.4862], ["B", 0.4419, 0.8394, 0.3442], ["O", 0.2553, 0.0316, 0.3411], ["O", 0.1534, 0.0604, 0.8762], ["Al", 0.6588, 0.1691, 0.7368], ["O", 0.8417, 0.5052, 0.8139], ["O", 0.5512, 0.2096, 0.3413], ["B", 0.7066, 0.4471, 0.2714], ["B", 0.3631, 0.6672, 0.4727], ["O", 0.093, 0.8084, 0.2704], ["O", 0.8872, 0.7473, 0.7623], ["O", 0.5068, 0.8604, 0.3873], ["B", 0.8209, 0.8146, 0.4899], ["O", 0.1281, 0.2317, 0.8332], ["B", 0.0443, 0.8637, 0.2383], ["O", 0.6275, 0.2448, 0.5164], ["B", 0.0969, 0.6834, 0.5843], ["O", 0.2567, 0.0258, 0.4262], ["O", 0.1377, 0.8235, 0.9041], ["B", 0.5374, 0.8989, 0.7833], ["O", 0.3353, 0.6513, 0.6159], ["O", 0.7403, 0.6761, 0.5022], ["O", 0.3652, 0.3243, 0.313], ["O", 0.2439, 0.4773, 0.7139], ["O", 0.8845, 0.4968, 0.7192], ["O", 0.9727, 0.4709, 0.4222], ["O", 0.4555, 0.5362, 0.2688], ["O", 0.9731, 0.1057, 0.8962], ["O", 0.492, 0.4482, 0.6998], ["B", 0.8307, 0.5075, 0.8647], ["O", 0.128, 0.9973, 0.2195], ["O", 0.9914, 0.19, 0.3543], ["O", 0.5081, 0.8212, 0.3049], ["O", 0.8507, 0.564, 0.4636], ["O", 0.3177, 0.9493, 0.5944], ["O", 0.3555, 0.7779, 0.4542], ["B", 0.1113, 0.4022, 0.246], ["O", 0.645, 0.9951, 0.7482], ["B", 0.4407, 0.8847, 0.4246], ["B", 0.3784, 0.1026, 0.5993], ["B", 0.766, 0.318, 0.5301], ["B", 0.7918, 0.675, 0.2308], ["H", 0.0525, 0.5347, 0.2694], ["H", 0.2477, 0.26, 0.2062], ["H", 0.2006, 0.4428, 0.1839], ["H", 0.3063, 0.7932, 0.219], ["H", 0.799, 0.8901, 0.8933], ["H", 0.1234, 0.9035, 0.9068], ["H", 0.8681, 0.3271, 0.9014], ["H", 0.9875, 0.687, 0.8951]]}, "structure_after_r2scan": {"lattice_angstrom": [[11.0, 0.0, 0.0], [-5.5, 9.526, 0.0], [0.0, 0.0, 28.173]], "sites_fractional": [["Mo", 0.2054, 0.7363, 0.0553], ["S", 0.8723, 0.403, 0.0002], ["S", 0.8725, 0.4016, 0.1111], ["Mo", 0.3729, 0.0692, 0.0551], ["S", 0.0377, 0.7347, 0.0006], ["S", 0.0393, 0.7367, 0.1113], ["Mo", 0.2062, 0.236, 0.0552], ["S", 0.8728, 0.9021, 0.9994], ["S", 0.8722, 0.9031, 0.1102], ["Mo", 0.3729, 0.5695, 0.0548], ["S", 0.0405, 0.2366, 0.9998], ["S", 0.0385, 0.2343, 0.1103], ["Mo", 0.5389, 0.9021, 0.0551], ["S", 0.205, 0.5694, 0.9997], ["S", 0.2063, 0.5698, 0.1101], ["Mo", 0.5392, 0.4026, 0.0555], ["S", 0.206, 0.0689, 0.9996], ["S", 0.2065, 0.0693, 0.1103], ["Mo", 0.7058, 0.7358, 0.055], ["S", 0.3731, 0.4025, 0.9996], ["S", 0.3726, 0.4035, 0.1106], ["Mo", 0.8726, 0.0691, 0.0547], ["S", 0.5393, 0.736, 0.9993], ["S", 0.5394, 0.7358, 0.1102], ["Mo", 0.7058, 0.2358, 0.0554], ["S", 0.3719, 0.9021, 0.9997], ["S", 0.3726, 0.9026, 0.1108], ["Mo", 0.8722, 0.5688, 0.056], ["S", 0.5395, 0.2363, 0.9999], ["S", 0.539, 0.2357, 0.1108], ["Mo", 0.0391, 0.9025, 0.0553], ["S", 0.7062, 0.5685, 0.0], ["S", 0.7053, 0.5698, 0.1111], ["Mo", 0.0388, 0.402, 0.0552], ["S", 0.7052, 0.0692, 0.9996], ["S", 0.7061, 0.0685, 0.1104], ["O", 0.9042, 0.5859, 0.8989], ["O", 0.9648, 0.3957, 0.3422], ["B", 0.7365, 0.9239, 0.7296], ["Al", 0.2152, 0.9103, 0.2934], ["O", 0.7539, 0.9477, 0.6822], ["O", 0.6203, 0.6839, 0.2219], ["B", 0.2063, 0.3985, 0.4541], ["B", 0.8574, 0.3653, 0.6898], ["B", 0.2399, 0.8387, 0.8615], ["B", 0.3862, 0.5827, 0.6671], ["B", 0.1219, 0.0657, 0.6607], ["O", 0.219, 0.7115, 0.556], ["O", 0.8628, 0.8143, 0.222], ["B", 0.2364, 0.85, 0.6411], ["O", 0.4313, 0.7259, 0.2245], ["O", 0.7766, 0.8471, 0.7554], ["O", 0.7324, 0.8119, 0.8771], ["O", 0.3124, 0.848, 0.2469], ["O", 0.4937, 0.0887, 0.7226], ["O", 0.4718, 0.8632, 0.5582], ["O", 0.276, 0.5325, 0.7881], ["B", 0.7231, 0.5509, 0.4854], ["O", 0.9009, 0.2567, 0.9029], ["B", 0.8773, 0.4575, 0.4613], ["O", 0.9894, 0.0075, 0.6791], ["O", 0.724, 0.407, 0.3054], ["O", 0.1394, 0.3395, 0.4125], ["B", 0.1667, 0.005, 0.3842], ["B", 0.4164, 0.4225, 0.2839], ["B", 0.6553, 0.3066, 0.3406], ["O", 0.3028, 0.0831, 0.26], ["O", 0.7509, 0.0387, 0.8656], ["B", 0.8635, 0.9593, 0.6559], ["O", 0.4341, 0.997, 0.4334], ["O", 0.6311, 0.7898, 0.5747], ["O", 0.4579, 0.1288, 0.6423], ["O", 0.8354, 0.9044, 0.5266], ["B", 0.3763, 0.0794, 0.4387], ["O", 0.7395, 0.3138, 0.3782], ["O", 0.3475, 0.1388, 0.5691], ["O", 0.7257, 0.3549, 0.8714], ["O", 0.8545, 0.3659, 0.4973], ["Al", 0.2646, 0.6879, 0.791], ["O", 0.1263, 0.7229, 0.6318], ["O", 0.0495, 0.3081, 0.2819], ["O", 0.4238, 0.8112, 0.7639], ["O", 0.5265, 0.6535, 0.6748], ["B", 0.5553, 0.2857, 0.4884], ["O", 0.9776, 0.0956, 0.4311], ["O", 0.9324, 0.4122, 0.6468], ["B", 0.9021, 0.4204, 0.6017], ["B", 0.417, 0.0472, 0.6844], ["O", 0.6893, 0.2307, 0.7953], ["B", 0.3933, 0.7862, 0.2587], ["B", 0.7725, 0.8756, 0.5706], ["O", 0.0245, 0.9413, 0.3867], ["O", 0.2327, 0.1639, 0.6844], ["B", 0.6921, 0.8973, 0.8562], ["O", 0.1622, 0.1925, 0.5615], ["B", 0.1947, 0.3143, 0.5384], ["O", 0.2747, 0.2453, 0.2147], ["O", 0.5228, 0.393, 0.2699], ["O", 0.258, 0.8274, 0.3377], ["O", 0.2194, 0.4317, 0.563], ["B", 0.2167, 0.1207, 0.5814], ["B", 0.5951, 0.5838, 0.6924], ["O", 0.7847, 0.3174, 0.5786], ["O", 0.7359, 0.6647, 0.7008], ["O", 0.2885, 0.9185, 0.6815], ["O", 0.306, 0.9681, 0.8369], ["Al", 0.9445, 0.5921, 0.7599], ["O", 0.4454, 0.2087, 0.4593], ["B", 0.491, 0.6453, 0.2384], ["O", 0.0955, 0.54, 0.2573], ["B", 0.5191, 0.7689, 0.5488], ["B", 0.0346, 0.2079, 0.4005], ["B", 0.9523, 0.963, 0.4222], ["O", 0.3037, 0.1588, 0.7978], ["O", 0.8561, 0.8479, 0.4465], ["B", 0.0919, 0.1278, 0.8582], ["B", 0.2914, 0.4726, 0.6051], ["B", 0.805, 0.7414, 0.7405], ["O", 0.3433, 0.4023, 0.6287], ["O", 0.1905, 0.3107, 0.4906], ["O", 0.7916, 0.2262, 0.6995], ["O", 0.7563, 0.5854, 0.2541], ["O", 0.4534, 0.6626, 0.5168], ["B", 0.8834, 0.3884, 0.3803], ["B", 0.8772, 0.1332, 0.8848], ["O", 0.2869, 0.3355, 0.7562], ["O", 0.1187, 0.6625, 0.7629], ["O", 0.8573, 0.9364, 0.6084], ["Al", 0.3706, 0.1975, 0.3128], ["B", 0.7456, 0.3384, 0.823], ["O", 0.2631, 0.7359, 0.8502], ["O", 0.1415, 0.396, 0.2076], ["B", 0.0014, 0.3005, 0.3267], ["O", 0.144, 0.0228, 0.6163], ["O", 0.9923, 0.538, 0.5754], ["Al", 0.346, 0.3419, 0.6884], ["B", 0.2412, 0.2381, 0.7927], ["O", 0.5795, 0.8367, 0.8263], ["O", 0.2839, 0.5412, 0.4554], ["B", 0.2848, 0.464, 0.7525], ["B", 0.2181, 0.111, 0.2295], ["B", 0.2591, 0.0592, 0.8334], ["B", 0.34, 0.8284, 0.5665], ["O", 0.6014, 0.4271, 0.4906], ["B", 0.3714, 0.8136, 0.3429], ["O", 0.2292, 0.0424, 0.3404], ["O", 0.1613, 0.0548, 0.8658], ["Al", 0.6628, 0.1456, 0.7413], ["O", 0.8599, 0.4835, 0.8156], ["O", 0.5178, 0.2127, 0.3406], ["B", 0.6664, 0.4622, 0.2757], ["B", 0.3683, 0.6587, 0.48], ["O", 0.0484, 0.8242, 0.2698], ["O", 0.8934, 0.7179, 0.7652], ["O", 0.4268, 0.8126, 0.3863], ["B", 0.8077, 0.8088, 0.4913], ["O", 0.1335, 0.2223, 0.8211], ["B", 1.0, 0.8786, 0.2375], ["O", 0.6148, 0.2292, 0.5174], ["B", 0.1096, 0.6543, 0.5888], ["O", 0.2407, 0.0348, 0.4253], ["O", 0.1432, 0.819, 0.8969], ["B", 0.5471, 0.871, 0.7841], ["O", 0.3221, 0.5993, 0.6268], ["O", 0.7276, 0.6691, 0.5018], ["O", 0.3267, 0.3297, 0.3153], ["O", 0.2956, 0.4898, 0.7031], ["O", 0.8568, 0.4613, 0.7189], ["O", 0.9466, 0.4527, 0.4216], ["O", 0.4108, 0.5362, 0.268], ["O", 0.9836, 0.1009, 0.8867], ["O", 0.5245, 0.4443, 0.7], ["B", 0.8397, 0.4915, 0.8659], ["O", 0.0856, 0.01, 0.217], ["O", 0.9817, 0.1911, 0.3556], ["O", 0.439, 0.7966, 0.3039], ["O", 0.8391, 0.5578, 0.4644], ["O", 0.3229, 0.923, 0.5982], ["O", 0.3773, 0.7839, 0.4683], ["B", 0.0942, 0.4168, 0.2501], ["O", 0.6641, 0.9805, 0.7549], ["B", 0.4073, 0.8625, 0.4281], ["B", 0.388, 0.0766, 0.6022], ["B", 0.753, 0.3066, 0.5317], ["B", 0.7457, 0.6916, 0.2331], ["H", 0.0492, 0.5422, 0.2861], ["H", 0.2086, 0.2744, 0.2042], ["H", 0.1689, 0.4733, 0.1857], ["H", 0.2879, 0.8397, 0.2136], ["H", 0.8091, 0.8601, 0.899], ["H", 0.1296, 0.8993, 0.8995], ["H", 0.8181, 0.2669, 0.9019], ["H", 0.995, 0.6743, 0.8939]]}, "definitions": "The barrier for holes is the channel's valence edge less the insulator's, and that for electrons is the insulator's conduction edge less the channel's. By our own rule, the glass's valence edge passes over one filled level for every 20 anions, which in oxides usually puts it 0.2 to 0.7 eV under the highest, and with nitrogen can put it further. Its conduction edge passes over up to as many empty levels that are spread over fewer than ten atoms.", "run_times": ["r²SCAN and HSE06 on the channel in our DFT code, 2 runs (3 to 12 atoms): 8 to 30 s each on 16 vCPUs (AMD EPYC, Intel Xeon).", "melt, quench and vibrations of the glass with PET-MAD, 6 runs (130 atoms): 1,109 to 1,446 s each on 4 vCPUs (Intel Xeon).", "r²SCAN relaxation of the glass in our DFT code, 6 runs (130 atoms): 233 to 2,054 s each on 16 vCPUs (AMD EPYC, Intel Xeon).", "levels of the glass in our DFT code, once with HSE06 and twice with dielectric-dependent PBE0, 6 runs (130 atoms): 219 to 491 s each on 16 vCPUs (AMD EPYC, Intel Xeon).", "melt and quench of the film with PET-MAD, 16 runs (157 atoms): 1,131 to 3,409 s each on 4 vCPUs (AMD EPYC, Intel Xeon).", "relaxation of the sheet on the film with PET-MAD and D3, 16 runs (193 atoms): 556 to 1,298 s each on 4 vCPUs (AMD EPYC).", "r²SCAN+rVV10 relaxation of the stack in our DFT code, 16 runs (193 atoms): 62 to 158 s each on 16 vCPUs (AMD EPYC, Intel Xeon)."]}